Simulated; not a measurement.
{"material": "Pt2Al3", "space_group": "P-3m1 (164)", "method": "Plane-wave PAW DFT in our DFT code, on a perfect, fully ordered crystal, which may really be disordered, or stable only at another pressure or temperature. The main method, r²SCAN, relaxed it at 0 K within its space group, and searched its primitive cell for a lower electronic or magnetic state. Its Fermi surface is in r²SCAN, PBEsol, LAK (the meta-GGA of Lebeda, Aschebrock and Kümmel), HSE06 and r²SCAN with spin–orbit coupling, all from that structure and any moments, with no further search. Spin–orbit coupling is left out unless it's named. The interpolated bands were cut into sheets at a row of energies, for a thermal mean at 295 K, and Chambers's formula was summed over the electrons' semiclassical orbits on them, without magnetic breakdown. Except in any section on phonons, the scattering isn't calculated. Every state is assumed to have either the same mean free path λ or the same relaxation time, whose size then cancels from the weak-field Hall coefficient.", "definitions": "The Hall tensor R is that of E = (R B) × J, and is negative for electrons. Its mean is a third of its trace. The Hall density is 1/|eR|, from that mean, and counts the carriers only for a single round pocket. ρλ is the resistivity times an equal path, and its mean is that of the mean conductivity. The Hall mobility is the size of the mean R over the mean resistivity, so in an anisotropic metal it mixes directions. It's left out where the anisotropy is extreme, or puts it above the mobility for every choice of axes. The ballistic conductance is per area of the named plane. x lies along a, y in the plane of a and b, and z at right angles to both.", "tests": "Our tests, as shares of a Hall tensor's largest component (or of 0.5e-10 m³/C, if that is more), for assumed scattering: in the main method, finer meshes and sheets moved about 4,000 metals' tensors at 0 K by a median 0.3%, about one in 100 by over 10%, and the worst by 56%. Our own sum over the triangles stands in for the orbits where the usual sheets failed, where ρλ differs over tenfold between directions, or where the tensors at 0 and 295 K lie very far apart. In PBEsol, VASP with BoltzTraP2 repeated 131 cells of up to 8 atoms within a median 2.5% for equal paths and 5% for equal times, though a tenth were over about 20% off, and the worst 73%. The finer settings moved the mean transverse magnetoresistance at 100 T nm by a median 0.3% of itself and up to 20%, where it's over 0.001%. HSE06's k-mesh is twice as coarse as the others', and neither it nor the phonons' meshes were tested.", "lab_check": "Our Hall coefficients missed their lab check, which was fixed beforehand for equal paths. In 15 nonmagnetic compounds at room temperature, two of them silicides and none an aluminide, the main method's differed from the measured ones by a median 59%, with one sign wrong, and 5 of 14 elements' signs were wrong too. For equal times the compounds' differed by 57%, with no sign wrong. With the phonons' own scattering they differed by 39%, with no sign wrong, in the 14 that gave a value. Most of the measurements are of films or were read off figures, and three doubtful ones were left out. Other studies of three of our worst misses, which we looked for only afterwards, differ from those used by up to tenfold and lie nearer to ours, so these figures may overstate our errors up to twofold.", "series": ["The Al–Pt system: Hall coefficients", "Crystals in P-3m1 with 2 Pt and 1+2 X in the primitive cell: Hall coefficients", "Crystals in P-3m1 with 1+2 Al and 2 X in the primitive cell: Hall coefficients"], "doubts": ["Some of these results are doubtful; see the notes after them."], "with_the_phonons'_scattering": {"method": "The linearised Boltzmann equation was solved at 295 K, at each functional's own 0 K lattice and without spin–orbit coupling, with harmonic phonons and their couplings from density-functional perturbation theory. It leaves out thermal expansion, anharmonicity, defects and all other scattering. The mean free path is ρλ over the resistivity, averaged over three axes.", "by_method": {"r²SCAN": {"Hall_coefficient_1e-10_m3_C": {"field along a": 4.94, "field along c": 5.09, "mean": 4.99}, "resistivity_uohm_cm": {"along a": 5.03, "along c": 9.18, "mean": 5.93}, "mean_free_path_nm": 29.4, "Hall_mobility_cm2_V_s": 84.0, "cell_lengths_A": [4.211, 4.211, 5.193]}}, "the_resistivity's_lab_check": "This method missed its lab check. At room temperature the main method differed from the measured phonon-limited resistivities of 10 compounds by a factor of 1.6 on average (7 too low). Studies of one compound can differ by 70%. It differed from 16 less certain values, most of which include defects' resistance, by a factor of 1.9 on average (15 too low)."}, "Hall_coefficient_at_295_K_for_assumed_scattering_1e-10_m3_C": {"r²SCAN": {"equal_mean_free_paths": {"field along a": 4.14, "field along c": 4.82, "mean": 4.36}, "equal_relaxation_times": {"field along a": 4.6, "field along c": 4.86, "mean": 4.68}}, "PBEsol": {"equal_mean_free_paths": {"field along a": 4.17, "field along c": 4.76, "mean": 4.36}, "equal_relaxation_times": {"field along a": 4.56, "field along c": 4.77, "mean": 4.63}}, "LAK": {"equal_mean_free_paths": {"field along a": 4.12, "field along c": 4.86, "mean": 4.37}, "equal_relaxation_times": {"field along a": 4.65, "field along c": 4.93, "mean": 4.75}}, "HSE06": {"equal_mean_free_paths": {"field along a": 4.12, "field along c": 4.81, "mean": 4.35}, "equal_relaxation_times": {"field along a": 4.42, "field along c": 4.8, "mean": 4.54}}, "r²SCAN with spin–orbit coupling": {"equal_mean_free_paths": {"field along a": 4.14, "field along c": 4.98, "mean": 4.42}, "equal_relaxation_times": {"field along a": 4.35, "field along c": 4.99, "mean": 4.56}}}, "its_mean_for_equal_paths": {"sign": "All 5 methods with a value have it positive, though they share that assumption.", "range_across_methods_1e-10_m3_C": 0.07, "as_percent_of_their_mean_size": 1.6}, "from_that_mean": {"r²SCAN": {"sign": "as of holes", "Hall_density_1e22_per_cm3": 1.43, "Hall_density_per_atom": 0.228, "Hall_mobility_for_each_nm_of_path_cm2_V_s": 2.53}, "PBEsol": {"sign": "as of holes", "Hall_density_1e22_per_cm3": 1.43, "Hall_density_per_atom": 0.228, "Hall_mobility_for_each_nm_of_path_cm2_V_s": 2.56}, "LAK": {"sign": "as of holes", "Hall_density_1e22_per_cm3": 1.43, "Hall_density_per_atom": 0.228, "Hall_mobility_for_each_nm_of_path_cm2_V_s": 2.53}, "HSE06": {"sign": "as of holes", "Hall_density_1e22_per_cm3": 1.44, "Hall_density_per_atom": 0.229, "Hall_mobility_for_each_nm_of_path_cm2_V_s": 2.54}, "r²SCAN with spin–orbit coupling": {"sign": "as of holes", "Hall_density_1e22_per_cm3": 1.41, "Hall_density_per_atom": 0.225, "Hall_mobility_for_each_nm_of_path_cm2_V_s": 2.49}}, "by_band_in_r²SCAN_for_equal_paths": {"about": "The bands near the Fermi level, upwards in energy, but for those with next to no part. Two that a screw axis sticks together on a face of the zone count as one.", "bands": [{"percent_of_the_conductivity": 17.3, "part_of_the_mean_Hall_coefficient_1e-10_m3_C": 1.5}, {"percent_of_the_conductivity": 35.1, "part_of_the_mean_Hall_coefficient_1e-10_m3_C": 1.3}, {"percent_of_the_conductivity": 47.6, "part_of_the_mean_Hall_coefficient_1e-10_m3_C": 1.56}]}, "magnetoresistance": {"about": "The rise of the resistivity in a field, in % and to no finer than 0.001, for equal paths. It depends only on the field times the path. A mean is over fields and currents along x, y and z. These values have no lab check.", "transverse_mean": {"r²SCAN": {"100 T nm": 0.52, "1000 T nm": 16.0}, "PBEsol": {"100 T nm": 0.57, "1000 T nm": 18.0}, "LAK": {"100 T nm": 0.5, "1000 T nm": 16.0}, "HSE06": {"100 T nm": 0.52, "1000 T nm": 16.0}, "r²SCAN with spin–orbit coupling": {"100 T nm": 0.35, "1000 T nm": 14.0}}, "longitudinal_mean": {"r²SCAN": {"100 T nm": 0.21, "1000 T nm": 5.4}, "PBEsol": {"100 T nm": 0.24, "1000 T nm": 6.1}, "LAK": {"100 T nm": 0.2, "1000 T nm": 5.0}, "HSE06": {"100 T nm": 0.22, "1000 T nm": 5.4}, "r²SCAN with spin–orbit coupling": {"100 T nm": 0.12, "1000 T nm": 3.7}}, "in_r²SCAN_at_100_T_nm": {"field along x": {"current along x": 0.15, "current along y": 0.26, "current along z": 0.99}, "field along y": {"current along x": 0.26, "current along y": 0.15, "current along z": 0.99}, "field along z": {"current along x": 0.31, "current along y": 0.31, "current along z": 0.33}}}, "Fermi_surface": {"r²SCAN": {"rho_lambda_1e-16_ohm_m2": {"along a": 14.4, "along c": 28.6, "mean": 17.2}, "mean_speed_1e5_m_s": 10.8, "ballistic_conductance_1e15_S_m2": {"(0001)": 0.32, "(10-10)": 0.483, "(11-20)": 0.485, "(10-11)": 0.439}}, "PBEsol": {"rho_lambda_1e-16_ohm_m2": {"along a": 14.3, "along c": 27.6, "mean": 17.1}, "mean_speed_1e5_m_s": 10.3, "ballistic_conductance_1e15_S_m2": {"(0001)": 0.328, "(10-10)": 0.485, "(11-20)": 0.486, "(10-11)": 0.444}}, "LAK": {"rho_lambda_1e-16_ohm_m2": {"along a": 14.4, "along c": 29.3, "mean": 17.3}, "mean_speed_1e5_m_s": 10.9, "ballistic_conductance_1e15_S_m2": {"(0001)": 0.314, "(10-10)": 0.482, "(11-20)": 0.485, "(10-11)": 0.437}}, "HSE06": {"rho_lambda_1e-16_ohm_m2": {"along a": 14.3, "along c": 28.3, "mean": 17.1}, "mean_speed_1e5_m_s": 11.9, "ballistic_conductance_1e15_S_m2": {"(0001)": 0.322, "(10-10)": 0.485, "(11-20)": 0.486, "(10-11)": 0.442}}, "r²SCAN with spin–orbit coupling": {"rho_lambda_1e-16_ohm_m2": {"along a": 14.6, "along c": 31.5, "mean": 17.8}, "mean_speed_1e5_m_s": 10.2, "ballistic_conductance_1e15_S_m2": {"(0001)": 0.297, "(10-10)": 0.471, "(11-20)": 0.478, "(10-11)": 0.422}}}, "at_0_K": {"Hall_coefficient_1e-10_m3_C": {"r²SCAN": {"equal_mean_free_paths": {"field along a": 4.13, "field along c": 4.82, "mean": 4.36}, "equal_relaxation_times": {"field along a": 4.6, "field along c": 4.86, "mean": 4.68}}}, "largest_change_of_a_component_with_finer_meshes_and_sheets_in_r²SCAN": {"equal_mean_free_paths": {"1e-10_m3_C": 0.007, "percent_of_the_largest_component": 0.2}, "equal_relaxation_times": {"1e-10_m3_C": 0.008, "percent_of_the_largest_component": 0.2}}}, "copper_calculated_likewise": {"Hall_coefficient_at_295_K_1e-10_m3_C": {"with_the_phonons'_scattering": {"r²SCAN": -0.399, "PBEsol": -0.389, "RPBE": -0.477}, "equal_mean_free_paths": {"r²SCAN": -0.357, "PBEsol": -0.358, "LAK": -0.35, "HSE06": -0.375}, "equal_relaxation_times": {"r²SCAN": -0.452, "PBEsol": -0.453, "LAK": -0.444, "HSE06": -0.472}}, "transverse_magnetoresistance_at_100_T_nm_percent": {"r²SCAN": 0.027, "PBEsol": 0.027, "LAK": 0.027, "HSE06": 0.028}}, "structure_in_r²SCAN": {"conventional_cell": {"lengths_A": [4.2112, 4.2112, 5.1934], "angles_deg": [90.0, 90.0, 120.0]}, "primitive_vectors_A": [[4.2112, 0.0, 0.0], [-2.1056, 3.647, 0.0], [0.0, 0.0, 5.1934]], "fractional_sites": [["Al", 0.0, 0.0, 0.0], ["Al", 0.3333, 0.6667, 0.6471], ["Al", 0.6667, 0.3333, 0.3529], ["Pt", 0.3333, 0.6667, 0.1663], ["Pt", 0.6667, 0.3333, 0.8337]]}, "notes_on_the_results": {"doubts": ["In HSE06 the program warned of a possible lower state, with a gap or unpaired spins, though true metals can get that warning too. None was searched for."]}, "run_times": ["r²SCAN relaxation of the crystal, with a search for lower electronic states, in our DFT code (5 atoms): 82 s on 16 vCPUs (AMD EPYC).", "r²SCAN Fermi sheets at 295 K, with their orbits in a magnetic field, in our DFT code (5 atoms): 100 s on 16 vCPUs (Intel Xeon).", "r²SCAN Fermi sheets at 0 K, with their orbits in a magnetic field, in our DFT code, 2 runs (5 atoms): 18 to 36 s each on 16 vCPUs (Intel Xeon).", "PBEsol Fermi sheets at 295 K, with their orbits in a magnetic field, in our DFT code (5 atoms): 37 s on 16 vCPUs (AMD EPYC).", "LAK Fermi sheets at 295 K, with their orbits in a magnetic field, in our DFT code (5 atoms): 58 s on 16 vCPUs (Intel Xeon).", "HSE06 Fermi sheets at 295 K, with their orbits in a magnetic field, in our DFT code (5 atoms): 61 s on 16 vCPUs (Intel Xeon).", "r²SCAN with spin–orbit coupling Fermi sheets at 295 K, with their orbits in a magnetic field, in our DFT code (5 atoms): 79 s on 16 vCPUs (Intel Xeon).", "r²SCAN phonons and their Hall coefficient, in our DFT code (5 atoms): 643 s on 32 vCPUs (AMD EPYC)."]}